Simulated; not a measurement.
{"series": "O K edges: perfect cells of amorphous Ga₂O₃", "what_changes": "the cell, or the atom", "about": "These values are gathered from the members' own records, and the series may have further members that aren't given here. A pair of members is compared in the methods that have both. The methods disagree on it if two put it in opposite orders, each by more than any stated margin, and it's otherwise too close to tell if one is within that margin. Signs are counted likewise. A percentage is null where the mean size is within the margin. Agreement between methods doesn't show that they're right.", "quantities": [{"quantity": "the edge of an O drawn at random, in eV", "methods_and_checks": ["Plane-wave PAW DFT in VASP 6.6.1, with the potentials In_d, Ga_d_GW, Zn, O and H, at 450 eV, in a periodic amorphous cell of about 72 metal atoms, made self-consistent at the one k-point (¼, ¼, ¼). Each run begins with a rough one in PBEsol, which in a charged cell gives a BRMIX warning, as it starts from neutral atoms. Every run is a single point at a structure that r²SCAN relaxed in our DFT code, in a cell that a learned potential had quenched. The O K edge is the absorption of X-rays by one O's 1s electron, in the dipole approximation, as the mean of three polarisations. The cell is made self-consistent, without spin, with a whole 1s electron or half of one taken from that O and from the cell, in the meta-GGA r²SCAN or LAK. With that density held, the empty levels are found at four special k-points. A line's energy is its level, plus the cost in total energy of the whole hole in the same functional, plus one constant for each method, which puts crystalline ZnO's highest peak at 537.6 eV, the median of seven published spectra, which span 1.1 eV. Lines are Gaussians, 1 eV wide at half height, and there are no vibrations or excitations of a second electron. Everything is for 528 to 548 eV. The edge is where the cross-section first reaches 0.25 Mb, the mean energy is weighted by it, and a peak is a maximum that stands out by 3% of the highest. An initial-state shift is the depth of r²SCAN's 1s level with no hole, less the mean in the perfect cell. The O were drawn at random. In, Ga and Zn count as bonded to O within 2.65, 2.35 and 2.5 Å, and to H within 2.45, 2.2 and 2.25, and H to O within 1.3. At three sites in r²SCAN with a whole hole, a 3×3×3 mesh in place of the four k-points changed the cross-section by 1% on average, and moved the edge and peaks by at most 0.1 eV, though a faint peak can come or go. No larger cell was tried, and no second code has repeated a spectrum. Six measured peaks of crystalline β-Ga₂O₃, In₂O₃ and Mg(OH)₂ were compared with our nearest ones. On the scale that we had fixed beforehand, from the highest peaks of ZnO and MgO, r²SCAN's with a whole hole were 1.0 eV off on average, or 30% of the peaks' spacing, which misses our bar of 15%. That matched different peaks of MgO, so after seeing the spectra we set the scale here on ZnO alone. On it the miss is 0.5 eV (15%) with a whole hole in either functional, which is no fresh test. Half a hole does as well on the oxides, but gives no separate first peak in the hydroxide. The heights weren't checked, and we found no measured spectrum of a film like these or of a defect."], "members": [{"member": "cell 1, O 123 (Ga3)", "r²SCAN, whole hole": 533.14, "r²SCAN, half a hole": 533.33, "LAK, whole hole": 533.09}, {"member": "cell 1, O 130 (Ga3)", "r²SCAN, whole hole": 533.62, "r²SCAN, half a hole": 533.73, "LAK, whole hole": 533.58}, {"member": "cell 1, O 160 (Ga3)", "r²SCAN, whole hole": 532.88, "r²SCAN, half a hole": 532.96, "LAK, whole hole": 532.83}, {"member": "cell 1, O 175 (Ga3)", "r²SCAN, whole hole": 532.96, "r²SCAN, half a hole": 533.03, "LAK, whole hole": 532.93}, {"member": "cell 1, O 179 (Ga3)", "r²SCAN, whole hole": 533.04, "r²SCAN, half a hole": 533.15, "LAK, whole hole": 533.01}, {"member": "cell 1, O 79 (Ga3)", "r²SCAN, whole hole": 532.56, "r²SCAN, half a hole": 532.61, "LAK, whole hole": 532.5}, {"member": "cell 1, O 88 (Ga4)", "r²SCAN, whole hole": 533.03, "r²SCAN, half a hole": 533.07, "LAK, whole hole": 532.99}, {"member": "cell 1, O 95 (Ga3)", "r²SCAN, whole hole": 532.91, "r²SCAN, half a hole": 533.02, "LAK, whole hole": 532.87}, {"member": "cell 2, O 103 (Ga3)", "r²SCAN, whole hole": 533.06, "r²SCAN, half a hole": 533.19, "LAK, whole hole": 533.03}, {"member": "cell 2, O 133 (Ga3)", "r²SCAN, whole hole": 533.24, "r²SCAN, half a hole": 533.31, "LAK, whole hole": 533.16}, {"member": "cell 2, O 153 (Ga3)", "r²SCAN, whole hole": 532.8, "r²SCAN, half a hole": 533.0, "LAK, whole hole": 532.71}, {"member": "cell 2, O 166 (Ga3)", "r²SCAN, whole hole": 533.07, "r²SCAN, half a hole": 533.13, "LAK, whole hole": 533.04}, {"member": "cell 2, O 79 (Ga3)", "r²SCAN, whole hole": 532.83, "r²SCAN, half a hole": 532.92, "LAK, whole hole": 532.8}, {"member": "cell 2, O 84 (Ga3)", "r²SCAN, whole hole": 533.02, "r²SCAN, half a hole": 533.06, "LAK, whole hole": 532.97}, {"member": "cell 2, O 88 (Ga3)", "r²SCAN, whole hole": 532.78, "r²SCAN, half a hole": 532.87, "LAK, whole hole": 532.76}, {"member": "cell 2, O 93 (Ga4)", "r²SCAN, whole hole": 532.68, "r²SCAN, half a hole": 532.66, "LAK, whole hole": 532.61}, {"member": "cell 3, O 100 (Ga3)", "r²SCAN, whole hole": 533.37, "r²SCAN, half a hole": 533.5, "LAK, whole hole": 533.35}, {"member": "cell 3, O 139 (Ga3)", "r²SCAN, whole hole": 532.68, "r²SCAN, half a hole": 532.81, "LAK, whole hole": 532.61}, {"member": "cell 3, O 140 (Ga3)", "r²SCAN, whole hole": 532.73, "r²SCAN, half a hole": 532.8, "LAK, whole hole": 532.71}, {"member": "cell 3, O 166 (Ga3)", "r²SCAN, whole hole": 532.63, "r²SCAN, half a hole": 532.73, "LAK, whole hole": 532.59}, {"member": "cell 3, O 179 (Ga3)", "r²SCAN, whole hole": 532.67, "r²SCAN, half a hole": 532.72, "LAK, whole hole": 532.63}, {"member": "cell 3, O 84 (Ga3)", "r²SCAN, whole hole": 532.25, "r²SCAN, half a hole": 532.26, "LAK, whole hole": 532.23}, {"member": "cell 3, O 86 (Ga3)", "r²SCAN, whole hole": 532.68, "r²SCAN, half a hole": 532.75, "LAK, whole hole": 532.68}, {"member": "cell 3, O 91 (Ga3)", "r²SCAN, whole hole": 533.82, "r²SCAN, half a hole": 533.96, "LAK, whole hole": 533.77}, {"member": "cell 4, O 110 (Ga4)", "r²SCAN, whole hole": 532.68, "r²SCAN, half a hole": 532.68, "LAK, whole hole": 532.6}, {"member": "cell 4, O 130 (Ga3)", "r²SCAN, whole hole": 532.71, "r²SCAN, half a hole": 532.73, "LAK, whole hole": 532.65}, {"member": "cell 4, O 134 (Ga3)", "r²SCAN, whole hole": 532.33, "r²SCAN, half a hole": 532.5, "LAK, whole hole": 532.23}, {"member": "cell 4, O 141 (Ga3)", "r²SCAN, whole hole": 532.81, "r²SCAN, half a hole": 532.96, "LAK, whole hole": 532.74}, {"member": "cell 4, O 154 (Ga3)", "r²SCAN, whole hole": 533.18, "r²SCAN, half a hole": 533.28, "LAK, whole hole": 533.17}, {"member": "cell 4, O 162 (Ga3)", "r²SCAN, whole hole": 532.79, "r²SCAN, half a hole": 532.97, "LAK, whole hole": 532.75}, {"member": "cell 4, O 75 (Ga4)", "r²SCAN, whole hole": 532.77, "r²SCAN, half a hole": 532.83, "LAK, whole hole": 532.72}, {"member": "cell 4, O 90 (Ga3)", "r²SCAN, whole hole": 532.81, "r²SCAN, half a hole": 532.91, "LAK, whole hole": 532.77}, {"member": "cell 5, O 109 (Ga3)", "r²SCAN, whole hole": 533.02, "r²SCAN, half a hole": 533.1, "LAK, whole hole": 532.92}, {"member": "cell 5, O 110 (Ga2)", "r²SCAN, whole hole": 531.68, "r²SCAN, half a hole": 532.03, "LAK, whole hole": 531.61}, {"member": "cell 5, O 125 (Ga3)", "r²SCAN, whole hole": 532.96, "r²SCAN, half a hole": 533.12, "LAK, whole hole": 532.89}, {"member": "cell 5, O 134 (Ga3)", "r²SCAN, whole hole": 532.23, "r²SCAN, half a hole": 532.47, "LAK, whole hole": 532.18}, {"member": "cell 5, O 138 (Ga3)", "r²SCAN, whole hole": 532.32, "r²SCAN, half a hole": 532.4, "LAK, whole hole": 532.29}, {"member": "cell 5, O 155 (Ga3)", "r²SCAN, whole hole": 533.29, "r²SCAN, half a hole": 533.44, "LAK, whole hole": 533.28}, {"member": "cell 5, O 167 (Ga3)", "r²SCAN, whole hole": 532.86, "r²SCAN, half a hole": 532.83, "LAK, whole hole": 532.85}, {"member": "cell 5, O 76 (Ga3)", "r²SCAN, whole hole": 532.34, "r²SCAN, half a hole": 532.47, "LAK, whole hole": 532.3}, {"member": "cell 6, O 118 (Ga3)", "r²SCAN, whole hole": 532.4, "r²SCAN, half a hole": 532.55, "LAK, whole hole": 532.35}, {"member": "cell 6, O 124 (Ga3)", "r²SCAN, whole hole": 532.96, "r²SCAN, half a hole": 533.11, "LAK, whole hole": 532.9}, {"member": "cell 6, O 137 (Ga3)", "r²SCAN, whole hole": 533.15, "r²SCAN, half a hole": 533.3, "LAK, whole hole": 533.13}, {"member": "cell 6, O 164 (Ga2)", "r²SCAN, whole hole": 531.83, "r²SCAN, half a hole": 531.88, "LAK, whole hole": 531.82}, {"member": "cell 6, O 72 (Ga3)", "r²SCAN, whole hole": 533.05, "r²SCAN, half a hole": 533.19, "LAK, whole hole": 533.03}, {"member": "cell 6, O 75 (Ga3)", "r²SCAN, whole hole": 532.83, "r²SCAN, half a hole": 533.03, "LAK, whole hole": 532.77}, {"member": "cell 6, O 94 (Ga3)", "r²SCAN, whole hole": 532.82, "r²SCAN, half a hole": 533.04, "LAK, whole hole": 532.78}, {"member": "cell 6, O 98 (Ga3)", "r²SCAN, whole hole": 533.44, "r²SCAN, half a hole": 533.53, "LAK, whole hole": 533.4}, {"member": "cell 7, O 107 (Ga3)", "r²SCAN, whole hole": 533.32, "r²SCAN, half a hole": 533.35, "LAK, whole hole": 533.29}, {"member": "cell 7, O 151 (Ga3)", "r²SCAN, whole hole": 532.59, "r²SCAN, half a hole": 532.64, "LAK, whole hole": 532.54}, {"member": "cell 7, O 157 (Ga3)", "r²SCAN, whole hole": 533.26, "r²SCAN, half a hole": 533.36, "LAK, whole hole": 533.2}, {"member": "cell 7, O 163 (Ga3)", "r²SCAN, whole hole": 532.13, "r²SCAN, half a hole": 532.56, "LAK, whole hole": 532.01}, {"member": "cell 7, O 75 (Ga2)", "r²SCAN, whole hole": 532.07, "r²SCAN, half a hole": 532.27, "LAK, whole hole": 532.0}, {"member": "cell 7, O 82 (Ga3)", "r²SCAN, whole hole": 533.16, "r²SCAN, half a hole": 533.29, "LAK, whole hole": 533.09}, {"member": "cell 7, O 90 (Ga3)", "r²SCAN, whole hole": 532.23, "r²SCAN, half a hole": 532.3, "LAK, whole hole": 532.17}, {"member": "cell 7, O 95 (Ga3)", "r²SCAN, whole hole": 532.51, "r²SCAN, half a hole": 532.6, "LAK, whole hole": 532.46}, {"member": "cell 8, O 102 (Ga3)", "r²SCAN, whole hole": 532.31, "r²SCAN, half a hole": 532.45, "LAK, whole hole": 532.28}, {"member": "cell 8, O 119 (Ga4)", "r²SCAN, whole hole": 533.11, "r²SCAN, half a hole": 533.26, "LAK, whole hole": 533.08}, {"member": "cell 8, O 129 (Ga3)", "r²SCAN, whole hole": 532.71, "r²SCAN, half a hole": 532.81, "LAK, whole hole": 532.64}, {"member": "cell 8, O 149 (Ga3)", "r²SCAN, whole hole": 533.55, "r²SCAN, half a hole": 533.78, "LAK, whole hole": 533.52}, {"member": "cell 8, O 155 (Ga3)", "r²SCAN, whole hole": 532.84, "r²SCAN, half a hole": 532.97, "LAK, whole hole": 532.81}, {"member": "cell 8, O 167 (Ga3)", "r²SCAN, whole hole": 533.18, "r²SCAN, half a hole": 533.34, "LAK, whole hole": 533.11}, {"member": "cell 8, O 80 (Ga3)", "r²SCAN, whole hole": 532.98, "r²SCAN, half a hole": 533.09, "LAK, whole hole": 532.95}, {"member": "cell 8, O 89 (Ga3)", "r²SCAN, whole hole": 532.36, "r²SCAN, half a hole": 532.47, "LAK, whole hole": 532.31}], "agreement": {"margin": 0.1, "all methods": {"on_each_member's_sign": {"agree": 64, "disagree": 0}, "on_each_pair's_order": {"agree": 1611, "disagree": 7, "too_close_to_tell": 398}}, "r²SCAN, half a hole against r²SCAN, whole hole": {"on_each_member's_sign": {"agree": 64, "disagree": 0}, "on_each_pair's_order": {"agree": 1637, "disagree": 4, "too_close_to_tell": 375}, "mean_difference": 0.116, "mean_absolute_difference_as_percent_of_the_mean_size": 0.0, "mean_absolute_difference_in_changes_between_members_as_percent_of_their_mean_size": 17.4}, "LAK, whole hole against r²SCAN, whole hole": {"on_each_member's_sign": {"agree": 64, "disagree": 0}, "on_each_pair's_order": {"agree": 1692, "disagree": 0, "too_close_to_tell": 324}, "mean_difference": -0.0466, "mean_absolute_difference_as_percent_of_the_mean_size": 0.0, "mean_absolute_difference_in_changes_between_members_as_percent_of_their_mean_size": 5.8}}}, {"quantity": "the mean energy of an O drawn at random, in eV", "methods_and_checks": ["Plane-wave PAW DFT in VASP 6.6.1, with the potentials In_d, Ga_d_GW, Zn, O and H, at 450 eV, in a periodic amorphous cell of about 72 metal atoms, made self-consistent at the one k-point (¼, ¼, ¼). Each run begins with a rough one in PBEsol, which in a charged cell gives a BRMIX warning, as it starts from neutral atoms. Every run is a single point at a structure that r²SCAN relaxed in our DFT code, in a cell that a learned potential had quenched. The O K edge is the absorption of X-rays by one O's 1s electron, in the dipole approximation, as the mean of three polarisations. The cell is made self-consistent, without spin, with a whole 1s electron or half of one taken from that O and from the cell, in the meta-GGA r²SCAN or LAK. With that density held, the empty levels are found at four special k-points. A line's energy is its level, plus the cost in total energy of the whole hole in the same functional, plus one constant for each method, which puts crystalline ZnO's highest peak at 537.6 eV, the median of seven published spectra, which span 1.1 eV. Lines are Gaussians, 1 eV wide at half height, and there are no vibrations or excitations of a second electron. Everything is for 528 to 548 eV. The edge is where the cross-section first reaches 0.25 Mb, the mean energy is weighted by it, and a peak is a maximum that stands out by 3% of the highest. An initial-state shift is the depth of r²SCAN's 1s level with no hole, less the mean in the perfect cell. The O were drawn at random. In, Ga and Zn count as bonded to O within 2.65, 2.35 and 2.5 Å, and to H within 2.45, 2.2 and 2.25, and H to O within 1.3. At three sites in r²SCAN with a whole hole, a 3×3×3 mesh in place of the four k-points changed the cross-section by 1% on average, and moved the edge and peaks by at most 0.1 eV, though a faint peak can come or go. No larger cell was tried, and no second code has repeated a spectrum. Six measured peaks of crystalline β-Ga₂O₃, In₂O₃ and Mg(OH)₂ were compared with our nearest ones. On the scale that we had fixed beforehand, from the highest peaks of ZnO and MgO, r²SCAN's with a whole hole were 1.0 eV off on average, or 30% of the peaks' spacing, which misses our bar of 15%. That matched different peaks of MgO, so after seeing the spectra we set the scale here on ZnO alone. On it the miss is 0.5 eV (15%) with a whole hole in either functional, which is no fresh test. Half a hole does as well on the oxides, but gives no separate first peak in the hydroxide. The heights weren't checked, and we found no measured spectrum of a film like these or of a defect."], "members": [{"member": "cell 1, O 123 (Ga3)", "r²SCAN, whole hole": 538.72, "r²SCAN, half a hole": 539.26, "LAK, whole hole": 538.66}, {"member": "cell 1, O 130 (Ga3)", "r²SCAN, whole hole": 539.24, "r²SCAN, half a hole": 539.87, "LAK, whole hole": 539.24}, {"member": "cell 1, O 160 (Ga3)", "r²SCAN, whole hole": 538.86, "r²SCAN, half a hole": 539.36, "LAK, whole hole": 538.89}, {"member": "cell 1, O 175 (Ga3)", "r²SCAN, whole hole": 538.85, "r²SCAN, half a hole": 539.46, "LAK, whole hole": 538.84}, {"member": "cell 1, O 179 (Ga3)", "r²SCAN, whole hole": 538.98, "r²SCAN, half a hole": 539.55, "LAK, whole hole": 538.99}, {"member": "cell 1, O 79 (Ga3)", "r²SCAN, whole hole": 539.19, "r²SCAN, half a hole": 539.67, "LAK, whole hole": 539.2}, {"member": "cell 1, O 88 (Ga4)", "r²SCAN, whole hole": 538.91, "r²SCAN, half a hole": 539.46, "LAK, whole hole": 538.92}, {"member": "cell 1, O 95 (Ga3)", "r²SCAN, whole hole": 539.23, "r²SCAN, half a hole": 539.7, "LAK, whole hole": 539.23}, {"member": "cell 2, O 103 (Ga3)", "r²SCAN, whole hole": 538.86, "r²SCAN, half a hole": 539.38, "LAK, whole hole": 538.81}, {"member": "cell 2, O 133 (Ga3)", "r²SCAN, whole hole": 539.14, "r²SCAN, half a hole": 539.62, "LAK, whole hole": 539.11}, {"member": "cell 2, O 153 (Ga3)", "r²SCAN, whole hole": 538.83, "r²SCAN, half a hole": 539.33, "LAK, whole hole": 538.79}, {"member": "cell 2, O 166 (Ga3)", "r²SCAN, whole hole": 538.88, "r²SCAN, half a hole": 539.38, "LAK, whole hole": 538.86}, {"member": "cell 2, O 79 (Ga3)", "r²SCAN, whole hole": 539.08, "r²SCAN, half a hole": 539.57, "LAK, whole hole": 539.09}, {"member": "cell 2, O 84 (Ga3)", "r²SCAN, whole hole": 539.24, "r²SCAN, half a hole": 539.77, "LAK, whole hole": 539.21}, {"member": "cell 2, O 88 (Ga3)", "r²SCAN, whole hole": 538.45, "r²SCAN, half a hole": 538.86, "LAK, whole hole": 538.44}, {"member": "cell 2, O 93 (Ga4)", "r²SCAN, whole hole": 538.71, "r²SCAN, half a hole": 539.13, "LAK, whole hole": 538.68}, {"member": "cell 3, O 100 (Ga3)", "r²SCAN, whole hole": 538.83, "r²SCAN, half a hole": 539.41, "LAK, whole hole": 538.82}, {"member": "cell 3, O 139 (Ga3)", "r²SCAN, whole hole": 538.91, "r²SCAN, half a hole": 539.43, "LAK, whole hole": 538.87}, {"member": "cell 3, O 140 (Ga3)", "r²SCAN, whole hole": 538.9, "r²SCAN, half a hole": 539.43, "LAK, whole hole": 538.89}, {"member": "cell 3, O 166 (Ga3)", "r²SCAN, whole hole": 539.09, "r²SCAN, half a hole": 539.5, "LAK, whole hole": 539.05}, {"member": "cell 3, O 179 (Ga3)", "r²SCAN, whole hole": 539.11, "r²SCAN, half a hole": 539.57, "LAK, whole hole": 539.07}, {"member": "cell 3, O 84 (Ga3)", "r²SCAN, whole hole": 538.83, "r²SCAN, half a hole": 539.29, "LAK, whole hole": 538.85}, {"member": "cell 3, O 86 (Ga3)", "r²SCAN, whole hole": 539.0, "r²SCAN, half a hole": 539.39, "LAK, whole hole": 538.96}, {"member": "cell 3, O 91 (Ga3)", "r²SCAN, whole hole": 539.17, "r²SCAN, half a hole": 539.81, "LAK, whole hole": 539.13}, {"member": "cell 4, O 110 (Ga4)", "r²SCAN, whole hole": 539.07, "r²SCAN, half a hole": 539.6, "LAK, whole hole": 539.09}, {"member": "cell 4, O 130 (Ga3)", "r²SCAN, whole hole": 539.2, "r²SCAN, half a hole": 539.61, "LAK, whole hole": 539.2}, {"member": "cell 4, O 134 (Ga3)", "r²SCAN, whole hole": 538.95, "r²SCAN, half a hole": 539.36, "LAK, whole hole": 538.92}, {"member": "cell 4, O 141 (Ga3)", "r²SCAN, whole hole": 538.91, "r²SCAN, half a hole": 539.44, "LAK, whole hole": 538.87}, {"member": "cell 4, O 154 (Ga3)", "r²SCAN, whole hole": 538.76, "r²SCAN, half a hole": 539.33, "LAK, whole hole": 538.74}, {"member": "cell 4, O 162 (Ga3)", "r²SCAN, whole hole": 538.89, "r²SCAN, half a hole": 539.35, "LAK, whole hole": 538.85}, {"member": "cell 4, O 75 (Ga4)", "r²SCAN, whole hole": 538.91, "r²SCAN, half a hole": 539.33, "LAK, whole hole": 538.89}, {"member": "cell 4, O 90 (Ga3)", "r²SCAN, whole hole": 538.65, "r²SCAN, half a hole": 539.11, "LAK, whole hole": 538.59}, {"member": "cell 5, O 109 (Ga3)", "r²SCAN, whole hole": 539.21, "r²SCAN, half a hole": 539.7, "LAK, whole hole": 539.15}, {"member": "cell 5, O 110 (Ga2)", "r²SCAN, whole hole": 538.41, "r²SCAN, half a hole": 538.85, "LAK, whole hole": 538.3}, {"member": "cell 5, O 125 (Ga3)", "r²SCAN, whole hole": 538.89, "r²SCAN, half a hole": 539.41, "LAK, whole hole": 538.87}, {"member": "cell 5, O 134 (Ga3)", "r²SCAN, whole hole": 539.25, "r²SCAN, half a hole": 539.66, "LAK, whole hole": 539.2}, {"member": "cell 5, O 138 (Ga3)", "r²SCAN, whole hole": 539.37, "r²SCAN, half a hole": 539.75, "LAK, whole hole": 539.35}, {"member": "cell 5, O 155 (Ga3)", "r²SCAN, whole hole": 538.79, "r²SCAN, half a hole": 539.39, "LAK, whole hole": 538.76}, {"member": "cell 5, O 167 (Ga3)", "r²SCAN, whole hole": 539.25, "r²SCAN, half a hole": 539.73, "LAK, whole hole": 539.27}, {"member": "cell 5, O 76 (Ga3)", "r²SCAN, whole hole": 538.69, "r²SCAN, half a hole": 539.12, "LAK, whole hole": 538.66}, {"member": "cell 6, O 118 (Ga3)", "r²SCAN, whole hole": 538.88, "r²SCAN, half a hole": 539.27, "LAK, whole hole": 538.87}, {"member": "cell 6, O 124 (Ga3)", "r²SCAN, whole hole": 538.77, "r²SCAN, half a hole": 539.3, "LAK, whole hole": 538.74}, {"member": "cell 6, O 137 (Ga3)", "r²SCAN, whole hole": 538.77, "r²SCAN, half a hole": 539.37, "LAK, whole hole": 538.74}, {"member": "cell 6, O 164 (Ga2)", "r²SCAN, whole hole": 538.56, "r²SCAN, half a hole": 538.97, "LAK, whole hole": 538.51}, {"member": "cell 6, O 72 (Ga3)", "r²SCAN, whole hole": 538.8, "r²SCAN, half a hole": 539.35, "LAK, whole hole": 538.77}, {"member": "cell 6, O 75 (Ga3)", "r²SCAN, whole hole": 539.06, "r²SCAN, half a hole": 539.6, "LAK, whole hole": 539.05}, {"member": "cell 6, O 94 (Ga3)", "r²SCAN, whole hole": 538.85, "r²SCAN, half a hole": 539.41, "LAK, whole hole": 538.83}, {"member": "cell 6, O 98 (Ga3)", "r²SCAN, whole hole": 538.78, "r²SCAN, half a hole": 539.39, "LAK, whole hole": 538.75}, {"member": "cell 7, O 107 (Ga3)", "r²SCAN, whole hole": 538.84, "r²SCAN, half a hole": 539.38, "LAK, whole hole": 538.84}, {"member": "cell 7, O 151 (Ga3)", "r²SCAN, whole hole": 538.8, "r²SCAN, half a hole": 539.2, "LAK, whole hole": 538.78}, {"member": "cell 7, O 157 (Ga3)", "r²SCAN, whole hole": 538.89, "r²SCAN, half a hole": 539.36, "LAK, whole hole": 538.86}, {"member": "cell 7, O 163 (Ga3)", "r²SCAN, whole hole": 539.11, "r²SCAN, half a hole": 539.59, "LAK, whole hole": 539.1}, {"member": "cell 7, O 75 (Ga2)", "r²SCAN, whole hole": 538.25, "r²SCAN, half a hole": 538.68, "LAK, whole hole": 538.2}, {"member": "cell 7, O 82 (Ga3)", "r²SCAN, whole hole": 538.95, "r²SCAN, half a hole": 539.51, "LAK, whole hole": 538.89}, {"member": "cell 7, O 90 (Ga3)", "r²SCAN, whole hole": 539.11, "r²SCAN, half a hole": 539.58, "LAK, whole hole": 539.11}, {"member": "cell 7, O 95 (Ga3)", "r²SCAN, whole hole": 539.31, "r²SCAN, half a hole": 539.76, "LAK, whole hole": 539.32}, {"member": "cell 8, O 102 (Ga3)", "r²SCAN, whole hole": 539.03, "r²SCAN, half a hole": 539.51, "LAK, whole hole": 539.02}, {"member": "cell 8, O 119 (Ga4)", "r²SCAN, whole hole": 539.2, "r²SCAN, half a hole": 539.74, "LAK, whole hole": 539.21}, {"member": "cell 8, O 129 (Ga3)", "r²SCAN, whole hole": 538.91, "r²SCAN, half a hole": 539.39, "LAK, whole hole": 538.89}, {"member": "cell 8, O 149 (Ga3)", "r²SCAN, whole hole": 539.07, "r²SCAN, half a hole": 539.64, "LAK, whole hole": 539.04}, {"member": "cell 8, O 155 (Ga3)", "r²SCAN, whole hole": 538.6, "r²SCAN, half a hole": 539.13, "LAK, whole hole": 538.6}, {"member": "cell 8, O 167 (Ga3)", "r²SCAN, whole hole": 538.55, "r²SCAN, half a hole": 539.06, "LAK, whole hole": 538.51}, {"member": "cell 8, O 80 (Ga3)", "r²SCAN, whole hole": 539.15, "r²SCAN, half a hole": 539.63, "LAK, whole hole": 539.12}, {"member": "cell 8, O 89 (Ga3)", "r²SCAN, whole hole": 539.24, "r²SCAN, half a hole": 539.65, "LAK, whole hole": 539.23}], "agreement": {"margin": 0.1, "all methods": {"on_each_member's_sign": {"agree": 64, "disagree": 0}, "on_each_pair's_order": {"agree": 1311, "disagree": 3, "too_close_to_tell": 702}}, "r²SCAN, half a hole against r²SCAN, whole hole": {"on_each_member's_sign": {"agree": 64, "disagree": 0}, "on_each_pair's_order": {"agree": 1327, "disagree": 1, "too_close_to_tell": 688}, "mean_difference": 0.496, "mean_absolute_difference_as_percent_of_the_mean_size": 0.1, "mean_absolute_difference_in_changes_between_members_as_percent_of_their_mean_size": 29.0}, "LAK, whole hole against r²SCAN, whole hole": {"on_each_member's_sign": {"agree": 64, "disagree": 0}, "on_each_pair's_order": {"agree": 1456, "disagree": 0, "too_close_to_tell": 560}, "mean_difference": -0.0219, "mean_absolute_difference_as_percent_of_the_mean_size": 0.0, "mean_absolute_difference_in_changes_between_members_as_percent_of_their_mean_size": 10.5}}}]}